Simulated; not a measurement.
{"formula": "ScPd2In2", "space_group": "P-3m1", "property": "optical response and colour of a metal", "method": {"name": "r²SCAN", "program": "dft", "known_error": "In our tests on 21 metals, its reflectance near 633 nm missed the measured one by 4 percentage points in the median, but by 19 to 28 in copper, TiN and AuAl₂, and in an earlier test by 38 in VN."}, "notes": ["The spectrum is that of independent particles, without local fields or spin–orbit coupling. The free electrons' damping isn't calculated, but taken as 0.1 eV. The transitions between bands are smeared by 0.1 eV, and their lifetimes, which would smooth peaks and dips, are left out.", "A reflectance is a flat surface's at normal incidence, and the colour is that of its mirror reflection in daylight. They and ε are means over polarisations. The film is free-standing and has that mean ε, and the sunlight is AM1.5G. The sphere is far smaller than the wavelength, and a value for a range is a mean over photon energy. The dip is the lowest clear local minimum from 390 to 750 nm, and its place is only rough.", "The lowest plasmon is taken as the first energy at which ε₁ rises through zero with an ε₂ under 2, or under 5 if that zero is sharp. The strongest peak of energy loss can lie far higher. Over 8 eV ε₁ often grazes zero, so the plasmon can be many eV wide, and another zero could have counted. Its energy hasn't been tested against measurement."], "values": {"unscreened_plasma_energy_of_free_electrons_eV": 4.76, "least_unscreened_plasma_energy_over_polarisations_eV": 4.11, "polarisation_of_plasmon_and_onset": "along c", "lowest_plasmon_eV": 11.44, "interband_onset_eV": null, "reflectance_percent": {"450 nm": 49, "550 nm": 50, "633 nm": 53, "650 nm": 53}, "permittivity_at_633_nm": {"ε1": 2.6, "ε2": 21}, "dip_in_reflectance": {"wavelength_nm": 410, "reflectance_percent": 48}, "interband_ε2": {"0.5 eV": 18, "0.75 eV": 9.1, "1 eV": 8.4, "1.25 eV": 14, "1.5 eV": 19, "2 eV": 20, "3 eV": 14, "5 eV": 7.7}, "colour_CIELAB": {"L*": 76, "a*": 2, "b*": 2, "C*": 3}, "sunlight_absorbed_by_an_opaque_piece_percent": 47, "daylight_through_a_10_nm_film_percent": 24, "width_of_hyperbolic_range_eV": 0.0, "absorption_of_a_small_sphere_in_water_um2_per_um3": {"400 to 700 nm": 14, "700 to 1350 nm": 6.0}, "mean_interband_ε2_from_800_to_2500_nm": 13}, "structure": {"cell": {"a": 4.581, "c": 5.477}, "sites": [["Sc", "1a", 0, 0, 0], ["Pd", "2d", "1/3", "2/3", 0.1479], ["In", "2d", "1/3", "2/3", 0.6446]], "relaxed_in": "r²SCAN", "starting_structure": "a calculated one from the Alexandria database"}, "ground_state": {"method": "r²SCAN", "program": "dft", "energy_above_hull_meV_per_atom": 6, "magnetic_order": "none"}, "notes_on_the_results": {"notes": ["The free electrons' plasma energy is 4.76 eV (4.1 across c and 5.8 along c). The plasmon is given for light polarised along c, where the crystal conducts best. That polarisation's ε₁ first rises through zero at 1.24 eV, but with an ε₂ of 16 that is too damped to count as a plasmon. The lowest zero that is sharp, or has little loss, is the plasmon at 11.44 eV.", "Up to 8 eV, the mean ε₂ of the transitions between bands has a local peak of 22 at 1.8 eV. For light polarised along c, the ε₂ of the transitions between bands is already over 1 at 0.3 eV, the lowest energy that is looked at, so no onset is given. A clear window, in which it stays under 1 just above the plasmon, is looked for only where the plasmon lies under 5 eV.", "At 633 nm, depending on the polarisation, it reflects 54% across c and 50% along c, a contrast of 5 points by the unrounded values.", "The absorption of a small sphere of it in water has no strong, clear peak between 0.5 and 5 eV, but rises to 72 μm² per μm³ by 5 eV. The sphere's plasmon needs ε₁ near −3.5 and a small ε₂.", "From 2.24 eV to 4.08 eV, ε₁ is negative for one polarisation and positive for another, and that is the widest of several such stretches. But to count as hyperbolic it has to be larger in size than ε₂ in both, and no such range is 0.05 eV wide. Within that stretch it comes nearest at 2.84 eV, where ε is 4.5 + 13i across c and −8.1 + 15i along c."]}, "run_times": {"this_property": ["r²SCAN single point with independent-particle optics (5 atoms, 800 k-points, 45 empty bands, k·p interpolation between the k-points): 21 min on 4 vCPUs (AMD EPYC)."]}}